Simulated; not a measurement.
{"formula": "Sr2TiVO6", "space_group": "C2/m", "property": "effective masses", "method": {"name": "r²SCAN+U without spin–orbit coupling or phonons, as the bare bands' conductivity masses, averaged over each edge's carriers at 300 K", "program": "The DFT code and BoltzTraP2 26.3.1"}, "notes": ["A carrier's mass is the harmonic mean over directions.", "The distance to the next band is the least at one k-point, among the states within 0.1 eV of the edge.", "The moments are held in their order, which a real crystal may have lost at 300 K. Another order, even of nearly the same energy, can halve or double a heavy mass.", "These masses can depend strongly on the U, and with the same U two codes differed by a quarter in one of our tests. Real carriers in such a crystal may hop as small polarons, which are left out.", "The remaining notes are on the crystal's structure and ground state.", "r²SCAN+U can choose the wrong magnetic order, or give one to a crystal that really has none.", "A U can give moments to a compound with one d electron that really has none, as it does the metal SrVO₃, and VO₂, whose ions really pair.", "With a U, an order of the d orbitals can distort a crystal far more than it really does."], "caution": "Some of these results are doubtful; see the notes after them.", "values": {"electron_mass_mₑ": 0.8, "electron_masses_by_direction_mₑ": {"at 3° from c": 0.64, "along b": 0.69, "at 3° from the normal to the bc plane": 1.4}, "electron_density_of_states_mass_mₑ": 1.4, "effective_density_of_conduction_states_at_300_K_per_cm3": 4.1e+19, "distance_to_the_next_conduction_band_of_its_spin_eV": 0.0, "hole_mass_mₑ": 3.8, "hole_masses_by_direction_mₑ": {"at 3° from a": 1.8, "along b": 6.0, "at 3° from the normal to the ab plane": 17}, "hole_density_of_states_mass_mₑ": 4.5, "effective_density_of_valence_states_at_300_K_per_cm3": 2.4e+20, "distance_to_the_next_valence_band_of_its_spin_eV": 1.36}, "structure": {"cell": {"a": 9.515, "b": 5.499, "c": 5.451, "beta": 124.85}, "sites": [["Sr", "4i", 0.2503, 0, 0.7503], ["Ti", "2a", 0, 0, 0], ["V", "2d", 0, 0.5, 0.5], ["O", "4i", 0.2493, 0, 0.2552], ["O", "8j", 0.0031, 0.2519, 0.749]], "relaxed_in": "r²SCAN+U (U = 1.4 eV on Ti and 1 eV on V)", "starting_structure": "a calculated one from the Alexandria database"}, "ground_state": {"method": "r²SCAN+U", "program": "dft", "energy_above_hull_meV_per_atom": 9, "magnetic_order": "antiferromagnetic"}, "notes_on_the_results": {"notes": ["The gap of these bands, 0.39 eV, is well under HSE06's, 1.73, but HSE06 can overstate the gaps of such compounds, so either may be the nearer.", "The real crystal may be a metal, without these band edges.", "The magnetic cell is twice as large as the crystal's primitive cell. That folds the bands, so the next band can be the same one, brought from another wavevector.", "The remaining notes are on the crystal's structure and ground state.", "The crystal's structure is within 0.1 Å of space group Fm-3m.", "The crystal's relaxation began in space group Fm-3m with 10 atoms in the primitive cell, and didn't keep that symmetry."], "on_the_method": {"known_error": "We have no test on magnets or on bands as narrow as its holes', whose masses depend strongly on the functional and the U, and whose real carriers often hop as small polarons."}}, "run_times": {"this_property": ["r²SCAN+U single point with band energies, 5 runs (20 atoms, 256 k-points, spin-polarised): from 33 s (bands at 288 k-points) to 56 s (bands at 320 k-points) on 16 vCPUs (AMD EPYC), summing to 3.7 min.", "BoltzTraP2, band interpolation and Boltzmann transport (20 atoms, 6 bands, 587 irreducible k-points): 8 s on 4 vCPUs (AMD EPYC).", "Together these used 60 vCPU-minutes."]}}